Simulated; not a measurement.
{"formula": "GdPd3", "space_group": "Pm-3m", "property": "relaxed structure and ground state", "method": {"name": "r²SCAN+D3", "program": "dft", "in_general": "The crystal is relaxed with density functional theory in a plane-wave PAW code, using r²SCAN+D3, with spin. That is r²SCAN, a meta-GGA functional, with the D3(BJ) correction for dispersion forces. DFT starts from a learned potential's guess (PET-MAD or PET-OMat) where that lies near the starting structure, and from the starting structure too where the guess goes far. A few collinear magnetic orders are tried wherever a moment survives, and the relaxation keeps the starting symmetry unless such an order lowers it. All this is at 0 K, for perfectly ordered crystals, without zero-point energy, spin–orbit coupling or a Hubbard U. D3 adds an attraction between pairs of atoms, whose strength goes by their elements and their numbers of neighbours. It is used with Becke–Johnson damping and without its three-body term. D4 has one, but its pair terms differ too, since they depend on charges and have other fitted numbers. In the binding between layers, chains or molecules, that difference outweighed the triples in about half of 38 crystals that we compared. For some elements the pairs' strength can change abruptly with the number of neighbours, which put steps of up to 75 meV per atom in the energies of their measured crystals as we scaled the cells. Such steps turned up with Cr, Mn, Fe, Co, Ni, Ge, Mo, Tc, Ru, Pd, In, Sn, W, Re, Tl and Pb, though seldom with some of them."}, "notes": ["The dispersion term of r²SCAN+D3 can change abruptly with an atom's number of neighbours. As we scaled measured crystals' cells, this put steps of up to 2 meV per atom in the energies of some with Pd. We didn't check this crystal or its elements' references for such a step. One could make its cell and energy wrong."], "caution": "Some of these results are doubtful; see the notes after them.", "values": {"volume_Å3_per_atom": 17.06, "density_g_per_cm3": 11.59, "formation_energy_eV_per_atom": -0.867, "band_gap_eV": 0.0, "magnetic_order": "antiferromagnetic", "net_spin_moment_μB_per_formula_unit": 0.0, "largest_atomic_spin_moment_μB": 7.01}, "structure": {"cell": {"a": 4.087}, "sites": [["Gd", "1a", 0, 0, 0], ["Pd", "3c", 0, 0.5, 0.5]], "relaxed_in": "r²SCAN+D3", "starting_structure": "a measured one from the Crystallography Open Database", "before_relaxation": {"space_group": "Pm-3m", "cell": {"a": 4.08}, "sites": [["Gd", "1a", 0, 0, 0], ["Pd", "3c", 0, 0.5, 0.5]]}}, "measured": ["Measured at an unlisted temperature: a = 4.080 Å (Pramana, Journal of Physics 22, 329, 1984; COD 1522422). The relaxed volume is 0.5% larger."], "notes_on_the_results": {"notes": ["Relaxed GdPd₃: space group Pm-3m, 4 atoms in the primitive cell, 17.06 Å³ per atom, 11.59 g/cm³", "Neighbours: Gd has 12 Pd at 2.89 Å [cuboctahedron]. Pd has 4 Gd at 2.89 Å and 8 Pd at 2.89 Å [cuboctahedron].", "Formation energy: −0.867 eV per atom, from ferromagnetic hcp Gd (space group P6_3/mmc) and fcc Pd (space group Fm-3m, ferromagnetic in r²SCAN+D3, unlike the real metal; the moments lower it by about 10 meV per atom).", "Magnetism: undecided, since the lowest states are too close to rank with confidence. One has a net moment of 7.1 μB per formula unit, and the results here are for another, which is antiferromagnetic, with no net moment. Spins are opposed in 2/3 of the Gd–Gd pairs at 4.09 Å and in 2/3 at 5.78 Å. The spins form alternating (110) layers, 2.9 Å apart. The moments within atomic spheres, whose radii are about 0.4 of each atom's shortest bond and so grow with it, are Gd ±7.01 μB.", "This is the lowest state found from four collinear starts. On the structure relaxed from parallel spins, rougher runs with fewer k-points give the states these energies in meV per Gd, by the share of Gd–Gd pairs that are opposed: parallel, 0; this order (2/3 at 4.09 Å), +1.4; all at 4.09 Å, +1.6; 1/3 at 4.09 Å, +6.6. With the full k-points, and relaxed only where that promised a gain, this state lies 0.8 meV per Gd below parallel spins. Relaxing this order promised next to no gain, so its structure is the one to which the parallel start relaxed.", "Band gap (r²SCAN+D3): none, so it is a metal. Its electrons could fill whole bands, but these overlap the next by at least 1.56 eV. The density of states at the Fermi level, averaged over about 0.1 eV, is 0.26 per eV per atom."]}, "run_times": {"this_calculation": ["r²SCAN+D3 single point, 6 runs (spin-polarised): from 3 s (4 atoms, 500 k-points, light settings) to 7 s (8 atoms, 250 k-points, light settings) on 4 vCPUs (AMD EPYC), summing to 30 s.", "r²SCAN+D3 single point (8 atoms, 1,728 k-points, spin-polarised): 23 s on 16 vCPUs (Intel Xeon).", "r²SCAN+D3 relaxation (4 atoms, 9×9×9 k-mesh, spin-polarised, 5 steps): 8 s on 4 vCPUs (AMD EPYC).", "r²SCAN+D3 relaxation (4 atoms, 3,456 k-points, spin-polarised, 4 steps): 8 s on 16 vCPUs (AMD EPYC).", "r²SCAN+D3 single point with band energies (8 atoms, 1,728 k-points, bands at 163 k-points, spin-polarised): 13 s on 16 vCPUs (AMD EPYC).", "s-dftd3, D3 dispersion energies at several volumes (4 atoms): 1 s on 4 vCPUs (AMD EPYC).", "Together these used 14 vCPU-minutes."]}}